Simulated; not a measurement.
{"formula": "KBeH3", "space_group": "P2_1/c", "property": "spin–orbit splittings at the band edges", "method": {"name": "r²SCAN with spin–orbit coupling", "program": "dft", "known_error": "In our tests on 11 semiconductors with no atom heavier than tellurium, r²SCAN's split-off energies were typically 5% under the measured ones (in Carrier and Wei, arXiv:cond-mat/0403409), while its gaps are usually too narrow, and its spin splittings have had only one test against measurement (Sakano et al., arXiv:1205.3005)."}, "notes": ["The bands, and so the gap, were made self-consistent with spin–orbit coupling, with no atom moved.", "The crystal has an inversion, which with time reversal keeps every level twofold, so no band's spins are split.", "Coordinates of k are in the reciprocal axes of the conventional cell.", "The remaining notes are on the crystal's structure and ground state.", "The gap in r²SCAN is typically 20 to 30% too narrow, by our tests."], "values": {"r²SCAN_gap_without_the_coupling_eV": 4.63, "r²SCAN_gap_with_the_coupling_eV": 4.63, "valence_top_at": "zone-boundary point k = (0.5, 0, 0)", "conduction_bottom_at": "Γ", "valence_spin_splitting_meV": 0, "valence_spin_splitting_coefficient_α_eV_Å": 0, "conduction_spin_splitting_meV": 0, "conduction_spin_splitting_coefficient_α_eV_Å": 0}, "structure": {"cell": {"a": 5.908, "b": 4.803, "c": 10.596, "beta": 116.39}, "sites": [["K", "4e", 0.2252, 0.2418, 0.1805], ["Be", "4e", 0.3654, 0.6566, 0.9671], ["H", "4e", 0.2618, 0.7433, 0.3271], ["H", "4e", 0.2594, 0.7505, 0.5557], ["H", "4e", 0.3559, 0.1547, 0.4631]], "relaxed_in": "r²SCAN", "starting_structure": "a guess, made by putting other elements into another crystal's structure, and relaxing or resizing it with learned potentials"}, "ground_state": {"method": "r²SCAN", "program": "dft", "energy_above_hull_meV_per_atom": 0, "magnetic_order": "none"}, "notes_on_the_results": {"notes": ["Without the coupling, neither edge is a threefold level that lies clear of the other bands, so no split-off energy is given."]}, "run_times": {"this_property": ["r²SCAN+SOC single point with band energies (20 atoms, 36 k-points, with a search for the band edges over many further k-points): 8 s on 16 vCPUs (AMD EPYC)."]}}